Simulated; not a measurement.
{"formula": "TaCuZn2", "space_group": "P4mm", "property": "plasma frequency and Fermi velocity", "method": {"name": "r²SCAN", "program": "The DFT code and BoltzTraP2 26.3.1", "known_error": "In our tests on 28 metals, its plasma frequencies missed the measured ones by 13% in the median and were mostly too high, most of all in the magnets Fe and FeSn, at 1.7 and 2.6 times the measured."}, "notes": ["BoltzTraP2 interpolated the bands from 315 irreducible k-points. The sums over the Fermi surface are at 300 K, without spin–orbit coupling. The plasma frequency is Drude's, unscreened. All electrons are taken to have one mean free path λ, which isn't calculated. Correlations that make electrons heavier are left out."], "values": {"plasma_frequency_eV": 6.21, "rms_fermi_velocity_1e5_m_per_s": 7.33, "resistivity_times_mean_free_path_1e-16_ohm_m2": 9.84, "lowest_plasma_frequency_eV": 5.15, "highest_plasma_frequency_eV": 6.68, "resistivity_times_mean_free_path_along_best_axis_1e-16_ohm_m2": 8.5, "resistivity_times_mean_free_path_along_worst_axis_1e-16_ohm_m2": 14.4}, "structure": {"cell": {"a": 2.821, "c": 7.14}, "sites": [["Ta", "1a", 0, 0, 0], ["Cu", "1b", 0.5, 0.5, 0.2624], ["Zn", "1a", 0, 0, 0.4777], ["Zn", "1b", 0.5, 0.5, 0.723]], "relaxed_in": "r²SCAN", "starting_structure": "a calculated one from the Alexandria database"}, "ground_state": {"method": "r²SCAN", "program": "dft", "energy_above_hull_meV_per_atom": 87, "magnetic_order": "none"}, "notes_on_the_results": {"notes": ["The plasma frequency is 6.68 eV in the ab plane and 5.15 along c, with a root mean square of 6.21. On their own k-mesh, these sums have 0.39 states per eV and atom at the Fermi level.", "The resistivity times λ is 8.50 × 10⁻¹⁶ Ω m² in the ab plane and 14.4 along c, with a harmonic mean of 9.84."]}, "run_times": {"this_property": ["r²SCAN single point with band energies, 3 runs (4 atoms, 768 k-points): from 13 s (bands at 135 k-points) to 17 s (bands at 320 k-points) on 4 vCPUs (Intel Xeon), summing to 44 s.", "BoltzTraP2, band interpolation and Boltzmann transport, 2 runs (4 atoms, 3 bands): 6 s (315 irreducible k-points) and 7 s (135 irreducible k-points) on 4 vCPUs (AMD EPYC).", "Together these used 3.8 vCPU-minutes."]}}